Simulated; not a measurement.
{"material": "TaC on InAlAs₂(110)", "family": "semiconductors under one contact", "design": {"semiconductor": "InAlAs2", "face": "(110)", "contact": "TaC"}, "name": "TaC on InAlAs₂(110)", "semiconductor": "InAlAs2", "semiconductor_face": "(110)", "contact": "TaC", "contact_structure": "rock salt", "contact_space_group": "Fm-3m", "spin": "none, so any magnetic order is left out", "terminating_element": null, "segregated_element": null, "method": "Periodic cells of alternating semiconductor and contact, each with two interfaces and its own orientation of the contact, which takes the strain. The learned potential PET-MAD chose each cell's endings and arrangement. Our DFT code then relaxed all but the semiconductor's middle in r²SCAN (PAW, 480 eV). A barrier joins r²SCAN's Fermi level to the bulk's HSE06 band edges through the electrostatic potential in that middle, with spin–orbit coupling in the valence edge. It and the interface energy are means of the cell's two interfaces. The interface energy is against the bulk semiconductor and the strained contact, whose strain energy is the learned potential's, at the chemical potentials given, which are in the middle of any range that is left free, and against the pure element for any added atoms. That with no reservoir has each cell at the potentials that favour it least, of those that the two crystals allow with the difference between the two mixed elements held as given. A relaxation has settled once its forces are under 0.12 eV/Å and the next step promises under 0.03 eV, or once they are under 0.35 eV/Å and two steps have gained under 0.03 eV.", "check_against_measurements": {"summary": "The calculated electron barriers were compared with 84 published values, for cleanly laid metals and a few silicides on 16 semiconductors, and their difference between two semiconductors under one contact was 0.42 eV off (root mean square), or 0.38 eV without two partly finished cases. Diamond, SiC, GaN and ZnO were then set aside, as their barriers had been 0.6 to 1.2 eV off in separate checks of changing the contact, and on the other eleven it was 0.30 eV off, against 0.58 eV for predicting none, with barriers that were 0.16 eV too low on average, and nearly 0.4 eV on ZnS, ZnTe and CdTe. The difference between two contacts on one III–V crystal was worse than predicting none, and so was that between two nitrides or other such compounds on Si or Ge. On Ge, counting a later comparison, six of the seven contacts that were calculated under 0.35 eV measure 0.49 to 0.60. The ordered alloys, InAs, GaSb, AlSb, AlP, BP, BAs, BeTe, CdSe, the polar faces of CdS, compound contacts on any of these but Si and Ge, hole barriers, interface energies and the effect of changing the face are unchecked.", "properties": {"electron barrier": {"bar": "missed, with an error in a change of 0.42 eV, against a bar of 0.40 and 1.50 for predicting no change, once two partly finished cases are counted", "least_change_taken_as_resolved": "0.45 eV"}}, "failed": {"a barrier's change between two contacts on one III–V crystal": "an error in a change of 0.22 eV, against a bar of 0.40 and 0.17 for predicting no change", "a barrier's change between two nitrides or other such compounds on Si or Ge": "an error in a change of 0.36 eV, against a bar of 0.40 and 0.26 for predicting no change"}}, "notes": ["arsenic's chemical potential is against its layers as r²SCAN relaxed them, which lie much further apart than in grey arsenic", "every interface is clean and at 0 K; the search lets the outer 3 to 4 Å of each crystal mix, which for a reactive metal can take up most or all of the contact, as that may be only 11 Å thick", "the search is short and can miss the lowest arrangement, and the barriers have no image lowering or band bending", "the k-mesh is shifted to leave out the zone's centre, so states at a band's very edge aren't sampled; a negative barrier means that the Fermi level lies in the band, and its size is rough", "VASP supplied the band edges' small steps from the k-mesh to the true extrema, and the spin–orbit shift", "the two mixed elements' chemical potentials differ as the energies of formation of InAs and AlAs do, or as nearly as the contact allows", "InAlAs₂ is an ordered crystal, which stands for the alloy with equal parts"], "caution": "Some of these results are doubtful; see the notes after them.", "electron_barrier_eV": 0.28, "hole_barrier_eV": 1.08, "hse06_band_gap_eV": 1.36, "interface_energy_J_per_m2": 1.41, "interface_energy_with_no_reservoir_J_per_m2": 2.14, "values_are": "means over the cells", "cells_without_a_result": 0, "barrier_standard_error_eV": 0.13, "barrier_standard_error_is": "from these cells' scatter", "chemical_potentials_against_the_elements_eV": {"In": -0.37, "Al": -0.85, "As": -0.37, "Ta": -0.74, "C": -0.74}, "cells": [{"contact_face": "(111)", "contact_strains_percent": [5.1, -1.6], "area_angstrom2": 98.1, "formula": "C55Al25As58In28Ta66", "electron_barrier_eV": 0.28, "hole_barrier_eV": 1.09, "interface_energy_J_per_m2": 1.32, "rough_electron_barriers_at_the_semiconductors_upper_and_lower_faces_from_the_field_in_its_middle_eV": [0.42, 0.13], "k_mesh": [4, 2, 1], "largest_force_eV_per_angstrom": 0.102, "relaxation_settled": true, "thickest_mixed_layer_angstrom": 0.0, "contact_atoms": 121, "contact_atoms_over_3.6_angstrom_from_the_semiconductors": 88, "structure_from_the_learned_potential": {"lattice_angstrom": [[8.311, 0.0, 0.0], [0.0, 11.803, 0.0], [1.778, 0.292, 43.057]], "species": ["Ta", "Ta", "Ta", "Ta", "Ta", "Ta", "Ta", "Ta", "Ta", "Ta", "Ta", "C", "C", "C", "C", "C", "C", "C", "C", "C", "C", "C", "Ta", "Ta", "Ta", "Ta", "Ta", "Ta", "Ta", "Ta", "Ta", "Ta", "Ta", "As", "As", "As", "As", "As", "As", "In", "In", "In", "In", "Al", "Al", "Al", "Al", "As", "As", "As", "As", "As", "As", "As", "In", "In", "As", "In", "In", "Al", "Al", "Al", "Al", "As", "As", "As", "As", "As", "As", "As", "As", "In", "In", "In", "In", "Al", "As", "Al", "As", "Al", "As", "Al", "As", "As", "As", "As", "As", "In", "In", "In", "In", "Al", "As", "Al", "As", "Al", "As", "Al", "As", "As", "As", "As", "As", "In", "In", "In", "In", "Al", "As", "Al", "As", "Al", "As", "Al", "As", "As", "As", "As", "As", "In", "In", "In", "In", "Al", "Al", "Al", "Al", "As", "As", "As", "As", "As", "As", "In", "In", "In", "In", "Al", "As", "As", "As", "As", "As", "As", "Ta", "Ta", "Ta", "Ta", "Ta", "Ta", "Ta", "Ta", "Ta", "Ta", "Ta", "C", "C", "C", "C", "C", "C", "C", "C", "C", "C", "C", "Ta", "Ta", "Ta", "Ta", "Ta", "Ta", "Ta", "Ta", "Ta", "Ta", "Ta", "C", "C", "C", "C", "C", "C", "C", "C", "C", "C", "C", "Ta", "Ta", "Ta", "Ta", "Ta", "Ta", "Ta", "Ta", "Ta", "Ta", "Ta", "C", "C", "C", "C", "C", "C", "C", "C", "C", "C", "C", "Ta", "Ta", "Ta", "Ta", "Ta", "Ta", "Ta", "Ta", "Ta", "Ta", "Ta", "C", "C", "C", "C", "C", "C", "C", "C", "C", "C", "C"], "cartesian_positions_angstrom": [[2.091, 5.062, -18.411], [4.354, 2.901, -18.39], [7.36, 4.021, -18.39], [8.091, 7.208, -18.378], [1.346, 1.822, -18.373], [3.592, 11.49, -18.359], [2.857, 8.335, -18.35], [6.646, 0.791, -18.348], [5.132, 6.158, -18.354], [0.594, 10.427, -18.334], [5.886, 9.349, -18.329], [3.338, 6.509, -17.129], [2.58, 3.251, -17.119], [5.576, 4.378, -17.107], [0.284, 5.421, -17.108], [7.885, 2.214, -17.099], [4.87, 1.118, -17.075], [1.072, 8.662, -17.062], [7.136, 10.797, -17.057], [1.824, 11.859, -17.056], [4.082, 9.715, -17.04], [6.363, 7.571, -17.023], [1.525, 6.844, -16.061], [0.769, 3.637, -16.036], [6.08, 2.641, -15.995], [3.813, 4.69, -15.989], [5.319, 11.118, -15.957], [4.552, 7.871, -15.947], [3.119, 1.488, -15.943], [0.052, 0.401, -15.928], [7.644, 9.017, -15.867], [2.306, 10.146, -15.83], [6.828, 5.749, -15.833], [8.256, 7.053, -14.064], [4.782, 6.067, -14.0], [4.216, 2.977, -14.006], [3.746, 11.393, -13.912], [0.356, 10.567, -13.848], [7.561, 3.97, -13.858], [6.46, 1.18, -13.673], [1.468, 2.153, -13.631], [2.576, 8.35, -13.618], [5.905, 8.991, -13.534], [8.241, 6.138, -11.682], [4.35, 6.091, -11.452], [3.984, 11.791, -11.378], [0.046, 11.458, -11.308], [2.18, 7.231, -11.338], [6.262, 7.601, -11.283], [1.882, 1.287, -11.258], [6.254, 0.935, -11.169], [8.269, 4.694, -9.554], [4.227, 4.532, -9.509], [4.064, 10.455, -9.302], [6.316, 2.959, -9.404], [2.022, 3.104, -9.36], [0.074, 10.322, -9.179], [2.126, 8.745, -9.202], [6.189, 8.968, -9.112], [4.176, 5.816, -7.312], [8.287, 5.856, -7.311], [4.136, 11.855, -7.253], [0.032, 11.847, -7.235], [6.249, 1.369, -7.307], [2.079, 1.433, -7.313], [6.212, 7.197, -7.229], [2.092, 7.128, -7.208], [8.311, 10.455, -5.194], [8.311, 4.554, -5.194], [4.156, 10.455, -5.194], [4.156, 4.554, -5.194], [6.233, 8.852, -5.194], [6.233, 2.951, -5.194], [2.078, 8.852, -5.194], [2.078, 2.951, -5.194], [8.311, 0.0, -3.117], [6.233, 7.249, -3.117], [8.311, 5.901, -3.117], [6.233, 1.348, -3.117], [4.156, 0.0, -3.117], [2.078, 7.249, -3.117], [4.156, 5.901, -3.117], [2.078, 1.348, -3.117], [8.311, 10.455, -1.039], [8.311, 4.554, -1.039], [4.156, 10.455, -1.039], [4.156, 4.554, -1.039], [6.233, 8.852, -1.039], [6.233, 2.951, -1.039], [2.078, 8.852, -1.039], [2.078, 2.951, -1.039], [8.311, 0.0, 1.039], [6.233, 7.249, 1.039], [8.311, 5.901, 1.039], [6.233, 1.348, 1.039], [4.156, 0.0, 1.039], [2.078, 7.249, 1.039], [4.156, 5.901, 1.039], [2.078, 1.348, 1.039], [8.311, 10.455, 3.117], [8.311, 4.554, 3.117], [4.156, 10.455, 3.117], [4.156, 4.554, 3.117], [6.233, 8.852, 3.117], [6.233, 2.951, 3.117], [2.078, 8.852, 3.117], [2.078, 2.951, 3.117], [8.311, 0.0, 5.194], [6.233, 7.249, 5.194], [8.311, 5.901, 5.194], [6.233, 1.348, 5.194], [4.156, 0.0, 5.194], [2.078, 7.249, 5.194], [4.156, 5.901, 5.194], [2.078, 1.348, 5.194], [4.161, 10.425, 7.173], [4.156, 4.5, 7.182], [8.248, 4.47, 7.227], [0.022, 10.401, 7.294], [2.081, 2.918, 7.341], [6.203, 8.815, 7.324], [6.198, 2.833, 7.352], [2.096, 8.765, 7.437], [0.102, 12.078, 9.056], [8.036, 6.072, 9.024], [4.246, 11.735, 9.232], [4.122, 5.869, 9.172], [2.239, 1.379, 9.527], [6.31, 1.376, 9.58], [6.049, 7.384, 9.562], [1.894, 6.982, 9.595], [3.395, 9.881, 10.554], [4.572, 4.148, 10.902], [6.699, 2.928, 12.048], [5.209, 8.715, 12.105], [2.97, 2.266, 12.081], [1.772, 7.776, 12.177], [2.725, 10.88, 12.602], [1.006, 4.339, 12.617], [7.978, 9.696, 12.636], [5.45, 11.912, 12.707], [0.42, 1.022, 12.693], [7.284, 6.443, 12.693], [4.11, 5.5, 12.78], [5.391, 6.825, 14.582], [6.122, 10.095, 14.608], [2.312, 5.742, 14.6], [6.845, 1.44, 14.639], [1.524, 2.542, 14.647], [0.811, 11.122, 14.647], [0.035, 7.914, 14.647], [7.643, 4.704, 14.673], [4.594, 3.651, 14.697], [3.824, 12.227, 14.712], [3.084, 9.006, 14.699], [3.57, 7.187, 15.747], [5.817, 5.054, 15.781], [2.814, 3.995, 15.774], [6.596, 8.279, 15.766], [4.318, 10.422, 15.794], [8.095, 2.888, 15.794], [7.332, 11.477, 15.785], [5.07, 1.836, 15.804], [0.534, 6.106, 15.79], [1.316, 9.327, 15.798], [2.026, 0.765, 15.819], [4.826, 8.609, 17.05], [6.325, 3.246, 17.07], [1.789, 7.524, 17.06], [4.046, 5.444, 17.064], [5.555, 11.84, 17.076], [7.058, 6.474, 17.064], [0.262, 1.107, 17.076], [7.84, 9.686, 17.066], [3.29, 2.208, 17.084], [1.044, 4.325, 17.082], [2.537, 10.779, 17.096], [3.017, 8.967, 18.336], [8.304, 7.894, 18.34], [5.278, 6.83, 18.346], [3.766, 12.198, 18.348], [0.742, 11.114, 18.349], [6.034, 10.04, 18.339], [4.526, 3.62, 18.345], [1.496, 2.532, 18.352], [6.782, 1.46, 18.352], [2.257, 5.752, 18.349], [7.546, 4.683, 18.346], [1.974, 0.743, 19.635], [7.265, 11.466, 19.63], [4.243, 10.393, 19.632], [2.735, 3.962, 19.634], [8.018, 2.887, 19.634], [4.995, 1.811, 19.635], [3.487, 7.185, 19.628], [0.464, 6.107, 19.629], [5.751, 5.028, 19.63], [1.222, 9.324, 19.634], [6.511, 8.253, 19.631], [2.446, 10.743, 20.881], [7.737, 9.674, 20.881], [4.714, 8.602, 20.886], [3.201, 2.161, 20.88], [0.18, 1.086, 20.883], [5.471, 11.817, 20.88], [3.963, 5.385, 20.886], [0.936, 4.308, 20.88], [6.226, 3.235, 20.883], [1.693, 7.531, 20.881], [6.98, 6.458, 20.882], [1.412, 2.515, 22.129], [6.701, 1.433, 22.127], [3.675, 12.166, 22.127], [2.167, 5.735, 22.117], [7.451, 4.661, 22.128], [4.426, 3.579, 22.119], [2.918, 8.942, 22.139], [8.209, 7.882, 22.13], [5.186, 6.811, 22.136], [0.651, 11.095, 22.134], [5.947, 10.026, 22.128], [1.885, 0.706, 23.419], [7.178, 11.442, 23.437], [4.151, 10.382, 23.418], [2.634, 3.927, 23.409], [7.932, 2.855, 23.409], [4.911, 1.776, 23.413], [3.39, 7.168, 23.421], [0.372, 6.091, 23.402], [5.668, 5.011, 23.412], [1.128, 9.313, 23.431], [6.423, 8.245, 23.429]]}, "structure_relaxed_in_r2scan": {"lattice_angstrom": [[8.311, 0.0, 0.0], [0.0, 11.803, 0.0], [1.87, 0.257, 43.168]], "species": ["Ta", "Ta", "Ta", "Ta", "Ta", "Ta", "Ta", "Ta", "Ta", "Ta", "Ta", "C", "C", "C", "C", "C", "C", "C", "C", "C", "C", "C", "Ta", "Ta", "Ta", "Ta", "Ta", "Ta", "Ta", "Ta", "Ta", "Ta", "Ta", "As", "As", "As", "As", "As", "As", "In", "In", "In", "In", "Al", "Al", "Al", "Al", "As", "As", "As", "As", "As", "As", "As", "In", "In", "As", "In", "In", "Al", "Al", "Al", "Al", "As", "As", "As", "As", "As", "As", "As", "As", "In", "In", "In", "In", "Al", "As", "Al", "As", "Al", "As", "Al", "As", "As", "As", "As", "As", "In", "In", "In", "In", "Al", "As", "Al", "As", "Al", "As", "Al", "As", "As", "As", "As", "As", "In", "In", "In", "In", "Al", "As", "Al", "As", "Al", "As", "Al", "As", "As", "As", "As", "As", "In", "In", "In", "In", "Al", "Al", "Al", "Al", "As", "As", "As", "As", "As", "As", "In", "In", "In", "In", "Al", "As", "As", "As", "As", "As", "As", "Ta", "Ta", "Ta", "Ta", "Ta", "Ta", "Ta", "Ta", "Ta", "Ta", "Ta", "C", "C", "C", "C", "C", "C", "C", "C", "C", "C", "C", "Ta", "Ta", "Ta", "Ta", "Ta", "Ta", "Ta", "Ta", "Ta", "Ta", "Ta", "C", "C", "C", "C", "C", "C", "C", "C", "C", "C", "C", "Ta", "Ta", "Ta", "Ta", "Ta", "Ta", "Ta", "Ta", "Ta", "Ta", "Ta", "C", "C", "C", "C", "C", "C", "C", "C", "C", "C", "C", "Ta", "Ta", "Ta", "Ta", "Ta", "Ta", "Ta", "Ta", "Ta", "Ta", "Ta", "C", "C", "C", "C", "C", "C", "C", "C", "C", "C", "C"], "cartesian_positions_angstrom": [[2.082, 5.119, -18.417], [4.329, 2.928, -18.41], [7.356, 4.063, -18.371], [8.086, 7.231, -18.378], [1.31, 1.873, -18.365], [3.585, 11.537, -18.348], [2.848, 8.392, -18.339], [6.61, 0.835, -18.357], [5.093, 6.166, -18.36], [0.559, 10.469, -18.352], [5.88, 9.407, -18.344], [3.315, 6.547, -17.148], [2.538, 3.294, -17.13], [5.542, 4.4, -17.128], [0.284, 5.464, -17.146], [7.871, 2.253, -17.092], [4.855, 1.174, -17.106], [1.07, 8.695, -17.085], [7.092, 10.834, -17.075], [1.811, 11.919, -17.088], [4.076, 9.734, -17.04], [6.355, 7.636, -17.055], [1.513, 6.881, -16.061], [0.736, 3.72, -16.0], [6.057, 2.671, -15.989], [3.8, 4.717, -15.975], [5.285, 11.189, -15.978], [4.557, 7.858, -15.941], [3.122, 1.565, -15.93], [0.045, 0.412, -15.931], [7.688, 9.093, -15.859], [2.299, 10.23, -15.826], [6.834, 5.799, -15.87], [8.277, 7.06, -14.068], [4.803, 6.049, -13.993], [4.217, 3.025, -13.982], [3.774, 11.377, -13.904], [0.347, 10.59, -13.826], [7.532, 4.071, -13.84], [6.536, 1.174, -13.72], [1.44, 2.173, -13.662], [2.609, 8.327, -13.665], [5.936, 8.975, -13.538], [8.231, 6.099, -11.725], [4.343, 6.088, -11.458], [3.967, 11.798, -11.421], [0.047, 11.465, -11.322], [2.168, 7.214, -11.371], [6.271, 7.559, -11.291], [1.878, 1.297, -11.276], [6.241, 0.937, -11.215], [8.271, 4.686, -9.533], [4.226, 4.532, -9.492], [4.058, 10.458, -9.321], [6.314, 2.942, -9.443], [2.022, 3.094, -9.371], [0.077, 10.317, -9.183], [2.128, 8.727, -9.238], [6.187, 8.967, -9.147], [4.181, 5.825, -7.316], [8.288, 5.864, -7.314], [4.137, 11.847, -7.269], [0.034, 11.843, -7.248], [6.249, 1.372, -7.313], [2.083, 1.432, -7.309], [6.214, 7.214, -7.232], [2.094, 7.139, -7.209], [8.311, 10.455, -5.194], [8.311, 4.554, -5.194], [4.156, 10.455, -5.194], [4.156, 4.554, -5.194], [6.233, 8.852, -5.194], [6.233, 2.951, -5.194], [2.078, 8.852, -5.194], [2.078, 2.951, -5.194], [8.311, 0.0, -3.117], [6.233, 7.249, -3.117], [8.311, 5.901, -3.117], [6.233, 1.348, -3.117], [4.156, 0.0, -3.117], [2.078, 7.249, -3.117], [4.156, 5.901, -3.117], [2.078, 1.348, -3.117], [8.311, 10.455, -1.039], [8.311, 4.554, -1.039], [4.156, 10.455, -1.039], [4.156, 4.554, -1.039], [6.233, 8.852, -1.039], [6.233, 2.951, -1.039], [2.078, 8.852, -1.039], [2.078, 2.951, -1.039], [8.311, 0.0, 1.039], [6.233, 7.249, 1.039], [8.311, 5.901, 1.039], [6.233, 1.348, 1.039], [4.156, 0.0, 1.039], [2.078, 7.249, 1.039], [4.156, 5.901, 1.039], [2.078, 1.348, 1.039], [8.311, 10.455, 3.117], [8.311, 4.554, 3.117], [4.156, 10.455, 3.117], [4.156, 4.554, 3.117], [6.233, 8.852, 3.117], [6.233, 2.951, 3.117], [2.078, 8.852, 3.117], [2.078, 2.951, 3.117], [8.311, 0.0, 5.194], [6.233, 7.249, 5.194], [8.311, 5.901, 5.194], [6.233, 1.348, 5.194], [4.156, 0.0, 5.194], [2.078, 7.249, 5.194], [4.156, 5.901, 5.194], [2.078, 1.348, 5.194], [4.175, 10.417, 7.156], [4.175, 4.484, 7.156], [8.26, 4.487, 7.221], [0.036, 10.402, 7.277], [2.086, 2.936, 7.344], [6.219, 8.812, 7.338], [6.225, 2.832, 7.366], [2.116, 8.775, 7.464], [0.12, 12.07, 9.06], [8.085, 6.074, 9.047], [4.274, 11.804, 9.187], [4.167, 5.874, 9.148], [2.236, 1.409, 9.512], [6.341, 1.389, 9.594], [6.092, 7.385, 9.567], [1.946, 7.002, 9.598], [3.438, 9.966, 10.504], [4.538, 4.113, 10.838], [6.598, 3.026, 12.165], [5.074, 8.719, 12.184], [2.987, 2.236, 12.117], [1.824, 7.694, 12.231], [2.528, 10.749, 12.562], [0.987, 4.31, 12.656], [7.971, 9.666, 12.648], [5.412, 11.857, 12.661], [0.346, 1.023, 12.678], [7.173, 6.467, 12.714], [4.082, 5.389, 12.797], [5.322, 6.752, 14.605], [6.106, 10.095, 14.64], [2.281, 5.695, 14.634], [6.789, 1.406, 14.633], [1.457, 2.518, 14.644], [0.732, 11.104, 14.665], [-0.066, 7.88, 14.658], [7.63, 4.697, 14.662], [4.549, 3.662, 14.734], [3.805, 12.163, 14.666], [2.999, 8.964, 14.694], [3.517, 7.16, 15.79], [5.793, 5.032, 15.824], [2.771, 3.959, 15.816], [6.539, 8.251, 15.802], [4.259, 10.385, 15.798], [8.05, 2.86, 15.81], [7.286, 11.468, 15.839], [5.022, 1.809, 15.816], [0.489, 6.083, 15.82], [1.27, 9.308, 15.825], [2.012, 0.733, 15.811], [4.768, 8.61, 17.044], [6.293, 3.24, 17.067], [1.73, 7.508, 17.064], [4.012, 5.398, 17.114], [5.502, 11.795, 17.069], [6.991, 6.43, 17.09], [0.212, 1.074, 17.087], [7.819, 9.679, 17.096], [3.251, 2.182, 17.081], [1.003, 4.298, 17.087], [2.5, 10.741, 17.111], [2.995, 8.953, 18.384], [8.283, 7.882, 18.379], [5.254, 6.808, 18.378], [3.752, 12.171, 18.384], [0.726, 11.103, 18.389], [6.01, 10.023, 18.379], [4.512, 3.595, 18.386], [1.472, 2.508, 18.378], [6.765, 1.44, 18.385], [2.239, 5.739, 18.383], [7.531, 4.672, 18.386], [1.975, 0.727, 19.688], [7.253, 11.454, 19.694], [4.25, 10.393, 19.708], [2.713, 3.941, 19.687], [8.034, 2.891, 19.712], [4.981, 1.808, 19.67], [3.498, 7.185, 19.685], [0.472, 6.113, 19.69], [5.749, 5.008, 19.697], [1.202, 9.312, 19.693], [6.499, 8.232, 19.691], [2.463, 10.738, 20.95], [7.751, 9.665, 20.942], [4.728, 8.594, 20.941], [3.218, 2.146, 20.938], [0.198, 1.077, 20.937], [5.488, 11.812, 20.938], [3.98, 5.38, 20.939], [0.945, 4.3, 20.937], [6.24, 3.22, 20.94], [1.71, 7.525, 20.942], [7.002, 6.449, 20.941], [1.447, 2.501, 22.187], [6.723, 1.411, 22.174], [3.732, 12.163, 22.207], [2.185, 5.698, 22.165], [7.486, 4.662, 22.181], [4.457, 3.574, 22.162], [2.945, 8.92, 22.192], [8.244, 7.886, 22.191], [5.229, 6.822, 22.197], [0.691, 11.098, 22.195], [5.978, 10.002, 22.184], [1.932, 0.712, 23.496], [7.22, 11.437, 23.504], [4.204, 10.386, 23.509], [2.68, 3.929, 23.486], [7.979, 2.86, 23.484], [4.96, 1.783, 23.502], [3.438, 7.16, 23.489], [0.426, 6.091, 23.49], [5.718, 5.012, 23.483], [1.186, 9.318, 23.512], [6.468, 8.238, 23.509]]}}, {"contact_face": "(111)", "contact_strains_percent": [1.4, -6.5], "area_angstrom2": 98.1, "formula": "C60Al28As60In28Ta72", "electron_barrier_eV": 0.07, "hole_barrier_eV": 1.29, "interface_energy_J_per_m2": 1.39, "k_mesh": [4, 2, 1], "largest_force_eV_per_angstrom": 0.096, "relaxation_settled": true, "thickest_mixed_layer_angstrom": 0.0, "contact_atoms": 132, "contact_atoms_over_3.6_angstrom_from_the_semiconductors": 103, "structure_from_the_learned_potential": {"lattice_angstrom": [[0.0, 5.901, 0.0], [-16.622, 0.0, 0.0], [-5.008, 2.796, 44.895]], "species": ["Ta", "Ta", "Ta", "Ta", "Ta", "Ta", "Ta", "Ta", "Ta", "Ta", "Ta", "Ta", "C", "C", "C", "C", "C", "C", "C", "C", "C", "C", "C", "C", "Ta", "Ta", "Ta", "Ta", "Ta", "Ta", "Ta", "Ta", "Ta", "Ta", "Ta", "Ta", "As", "As", "As", "As", "As", "As", "In", "In", "In", "In", "Al", "Al", "Al", "Al", "As", "As", "As", "As", "As", "As", "As", "As", "In", "In", "In", "In", "Al", "Al", "Al", "Al", "As", "As", "As", "As", "As", "As", "As", "As", "In", "In", "In", "In", "Al", "As", "Al", "As", "Al", "As", "Al", "As", "As", "As", "As", "As", "In", "In", "In", "In", "Al", "As", "Al", "As", "Al", "As", "Al", "As", "As", "As", "As", "As", "In", "In", "In", "In", "Al", "As", "Al", "As", "Al", "As", "Al", "As", "As", "As", "As", "As", "In", "In", "In", "In", "Al", "Al", "Al", "As", "Al", "As", "As", "As", "In", "As", "As", "In", "As", "As", "In", "In", "Al", "Al", "Al", "Al", "As", "As", "As", "As", "As", "As", "Ta", "Ta", "Ta", "Ta", "Ta", "Ta", "Ta", "Ta", "Ta", "Ta", "Ta", "Ta", "C", "C", "C", "C", "C", "C", "C", "C", "C", "C", "C", "C", "Ta", "Ta", "Ta", "Ta", "Ta", "Ta", "Ta", "Ta", "Ta", "Ta", "Ta", "Ta", "C", "C", "C", "C", "C", "C", "C", "C", "C", "C", "C", "C", "Ta", "Ta", "Ta", "Ta", "Ta", "Ta", "Ta", "Ta", "Ta", "Ta", "Ta", "Ta", "C", "C", "C", "C", "C", "C", "C", "C", "C", "C", "C", "C", "Ta", "Ta", "Ta", "Ta", "Ta", "Ta", "Ta", "Ta", "Ta", "Ta", "Ta", "Ta", "C", "C", "C", "C", "C", "C", "C", "C", "C", "C", "C", "C"], "cartesian_positions_angstrom": [[-13.262, 4.277, -18.576], [-13.26, 1.294, -18.572], [-10.469, 2.806, -18.558], [-2.174, 4.256, -18.541], [-7.71, 4.271, -18.556], [-7.715, 1.321, -18.55], [-10.479, 5.755, -18.553], [-2.177, 1.282, -18.525], [-16.036, 5.716, -18.534], [-4.966, 5.726, -18.53], [-16.05, 2.774, -18.526], [-4.97, 2.791, -18.519], [-12.276, 2.792, -17.308], [-12.314, 5.74, -17.254], [-9.554, 1.348, -17.246], [-15.06, 1.278, -17.242], [-6.781, 2.803, -17.234], [-4.024, 1.296, -17.221], [-15.073, 4.267, -17.215], [-9.532, 4.29, -17.218], [-1.234, 2.758, -17.2], [-6.797, 5.739, -17.2], [-4.043, 4.266, -17.187], [-1.216, 5.704, -17.172], [-14.059, 2.777, -16.138], [-3.032, 2.796, -16.064], [-5.805, 1.315, -16.022], [-8.609, 5.784, -16.016], [-8.56, 2.819, -16.022], [-11.389, 4.278, -16.013], [-0.194, 1.267, -15.996], [-11.392, 1.325, -15.98], [-3.074, 5.717, -15.947], [-0.261, 4.22, -15.93], [-14.132, 5.731, -15.896], [-5.891, 4.282, -15.883], [-4.841, 5.771, -13.979], [-2.171, 4.226, -13.977], [-12.353, 5.67, -13.964], [-12.49, 2.88, -13.972], [-15.933, 5.594, -13.91], [-8.113, 4.516, -13.821], [-1.984, 1.535, -13.71], [-15.409, 2.587, -13.638], [-9.747, 2.049, -13.624], [-5.953, 2.679, -13.52], [-12.483, 0.213, -11.506], [-4.288, 5.893, -11.453], [-8.234, 5.733, -11.429], [-16.504, 5.86, -11.371], [-14.614, 1.513, -11.336], [-6.309, 1.394, -11.288], [-10.245, 1.239, -11.268], [-2.081, 1.081, -11.226], [-12.457, 4.623, -9.473], [-4.207, 4.488, -9.409], [-16.595, 4.5, -9.338], [-8.264, 4.53, -9.306], [-2.084, 2.969, -9.379], [-10.376, 3.017, -9.325], [-14.489, 3.011, -9.224], [-6.257, 2.911, -9.18], [-4.126, 5.86, -7.292], [-12.45, 5.889, -7.292], [-0.017, 5.906, -7.269], [-8.333, 5.916, -7.243], [-2.086, 1.358, -7.302], [-10.401, 1.371, -7.289], [-14.53, 1.318, -7.257], [-6.218, 1.272, -7.204], [-12.467, 4.554, -5.194], [-8.311, 4.554, -5.194], [-4.156, 4.554, -5.194], [0.0, 4.554, -5.194], [-14.545, 2.951, -5.194], [-10.389, 2.951, -5.194], [-6.233, 2.951, -5.194], [-2.078, 2.951, -5.194], [-12.467, 0.0, -3.117], [-14.545, 1.348, -3.117], [-8.311, 0.0, -3.117], [-10.389, 1.348, -3.117], [-4.156, 0.0, -3.117], [-6.233, 1.348, -3.117], [0.0, 0.0, -3.117], [-2.078, 1.348, -3.117], [-12.467, 4.554, -1.039], [-8.311, 4.554, -1.039], [-4.156, 4.554, -1.039], [0.0, 4.554, -1.039], [-14.545, 2.951, -1.039], [-10.389, 2.951, -1.039], [-6.233, 2.951, -1.039], [-2.078, 2.951, -1.039], [-12.467, 0.0, 1.039], [-14.545, 1.348, 1.039], [-8.311, 0.0, 1.039], [-10.389, 1.348, 1.039], [-4.156, 0.0, 1.039], [-6.233, 1.348, 1.039], [0.0, 0.0, 1.039], [-2.078, 1.348, 1.039], [-12.467, 4.554, 3.117], [-8.311, 4.554, 3.117], [-4.156, 4.554, 3.117], [0.0, 4.554, 3.117], [-14.545, 2.951, 3.117], [-10.389, 2.951, 3.117], [-6.233, 2.951, 3.117], [-2.078, 2.951, 3.117], [-12.467, 0.0, 5.194], [-14.545, 1.348, 5.194], [-8.311, 0.0, 5.194], [-10.389, 1.348, 5.194], [-4.156, 0.0, 5.194], [-6.233, 1.348, 5.194], [0.0, 0.0, 5.194], [-2.078, 1.348, 5.194], [-12.452, 4.508, 7.253], [-4.141, 4.541, 7.26], [-0.033, 4.56, 7.275], [-8.322, 4.56, 7.291], [-14.576, 2.971, 7.24], [-6.241, 2.969, 7.266], [-2.079, 2.934, 7.274], [-10.366, 2.91, 7.291], [-12.503, 5.904, 9.264], [-4.114, 5.935, 9.274], [-0.085, 5.89, 9.341], [-14.606, 1.259, 9.262], [-8.271, 5.889, 9.372], [-6.197, 1.311, 9.338], [-10.402, 1.288, 9.402], [-2.091, 1.416, 9.439], [-14.568, 2.908, 11.207], [-8.224, 4.359, 11.301], [-12.633, 4.62, 11.323], [-10.49, 3.065, 11.303], [-4.184, 4.723, 11.384], [-16.627, 4.49, 11.39], [-6.078, 2.832, 11.436], [-2.154, 2.97, 11.596], [-16.28, 5.24, 13.677], [-7.936, 4.612, 13.685], [-13.361, 5.003, 13.701], [-4.724, 5.489, 13.69], [-7.431, 1.215, 13.784], [-14.065, 2.376, 13.807], [-1.678, 1.232, 13.816], [-4.662, 2.66, 13.873], [-10.606, 5.636, 13.883], [-10.47, 2.621, 13.9], [-3.762, 1.133, 15.789], [-14.912, 4.09, 15.802], [-9.342, 1.144, 15.794], [-12.195, 2.621, 15.814], [-6.585, 2.653, 15.817], [-14.887, 1.113, 15.85], [-6.589, 5.607, 15.855], [-9.42, 4.104, 15.883], [-1.047, 2.652, 15.911], [-3.841, 4.097, 15.912], [-1.074, 5.57, 15.924], [-12.14, 5.569, 16.015], [-5.619, 1.178, 17.049], [-8.402, 2.626, 17.057], [-0.104, 1.155, 17.092], [-8.399, 5.586, 17.08], [-2.845, 2.612, 17.094], [-5.622, 4.116, 17.09], [-11.174, 1.177, 17.098], [-13.987, 2.61, 17.112], [-2.862, 5.582, 17.117], [-11.205, 4.076, 17.122], [-0.072, 4.114, 17.134], [-13.99, 5.556, 17.144], [-7.45, 4.107, 18.38], [-4.684, 5.598, 18.394], [-15.768, 2.624, 18.411], [-7.45, 1.163, 18.394], [-10.206, 2.624, 18.403], [-4.671, 2.628, 18.402], [-10.211, 5.581, 18.409], [-15.782, 5.577, 18.43], [-13.027, 4.078, 18.43], [-13.014, 1.151, 18.438], [-1.924, 4.104, 18.439], [-1.926, 1.148, 18.441], [-6.489, 5.582, 19.72], [-6.484, 2.631, 19.72], [-9.248, 1.147, 19.732], [-12.029, 5.568, 19.73], [-9.247, 4.103, 19.731], [-12.023, 2.618, 19.738], [-14.806, 1.153, 19.75], [-0.962, 5.578, 19.753], [-14.815, 4.098, 19.754], [-0.955, 2.63, 19.744], [-3.726, 1.159, 19.741], [-3.726, 4.112, 19.734], [-8.289, 2.625, 21.068], [-8.288, 5.575, 21.067], [-11.058, 4.096, 21.064], [-13.832, 2.627, 21.083], [-11.058, 1.146, 21.07], [-13.833, 5.578, 21.078], [0.007, 4.107, 21.085], [-2.762, 2.634, 21.084], [0.014, 1.157, 21.077], [-2.767, 5.585, 21.082], [-5.532, 4.106, 21.063], [-5.532, 1.154, 21.07], [-7.324, 1.148, 22.386], [-7.325, 4.098, 22.385], [-10.085, 2.621, 22.383], [-12.855, 1.151, 22.382], [-10.083, 5.57, 22.381], [-12.853, 4.103, 22.38], [-15.633, 2.633, 22.384], [-1.791, 1.159, 22.386], [-15.634, 5.584, 22.385], [-1.796, 4.112, 22.389], [-4.567, 2.63, 22.382], [-4.567, 5.579, 22.384], [-9.117, 4.096, 23.703], [-9.117, 1.143, 23.696], [-11.88, 5.578, 23.685], [-14.654, 4.11, 23.685], [-11.885, 2.628, 23.688], [-14.658, 1.16, 23.689], [-0.812, 5.587, 23.688], [-3.595, 4.104, 23.696], [-0.809, 2.637, 23.681], [-3.595, 1.153, 23.692], [-6.358, 5.571, 23.7], [-6.357, 2.623, 23.698], [-8.164, 2.616, 25.045], [-8.159, 5.568, 25.052], [-10.925, 4.104, 25.034], [-13.69, 2.639, 25.026], [-10.924, 1.151, 25.028], [-13.681, 5.587, 25.02], [0.166, 4.116, 25.017], [-2.627, 2.63, 25.016], [0.161, 1.17, 25.016], [-2.628, 5.581, 25.027], [-5.395, 4.095, 25.043], [-5.396, 1.141, 25.04]]}, "structure_relaxed_in_r2scan": {"lattice_angstrom": [[0.0, 5.901, 0.0], [-16.622, 0.0, 0.0], [-5.202, 2.81, 44.913]], "species": ["Ta", "Ta", "Ta", "Ta", "Ta", "Ta", "Ta", "Ta", "Ta", "Ta", "Ta", "Ta", "C", "C", "C", "C", "C", "C", "C", "C", "C", "C", "C", "C", "Ta", "Ta", "Ta", "Ta", "Ta", "Ta", "Ta", "Ta", "Ta", "Ta", "Ta", "Ta", "As", "As", "As", "As", "As", "As", "In", "In", "In", "In", "Al", "Al", "Al", "Al", "As", "As", "As", "As", "As", "As", "As", "As", "In", "In", "In", "In", "Al", "Al", "Al", "Al", "As", "As", "As", "As", "As", "As", "As", "As", "In", "In", "In", "In", "Al", "As", "Al", "As", "Al", "As", "Al", "As", "As", "As", "As", "As", "In", "In", "In", "In", "Al", "As", "Al", "As", "Al", "As", "Al", "As", "As", "As", "As", "As", "In", "In", "In", "In", "Al", "As", "Al", "As", "Al", "As", "Al", "As", "As", "As", "As", "As", "In", "In", "In", "In", "Al", "Al", "Al", "As", "Al", "As", "As", "As", "In", "As", "As", "In", "As", "As", "In", "In", "Al", "Al", "Al", "Al", "As", "As", "As", "As", "As", "As", "Ta", "Ta", "Ta", "Ta", "Ta", "Ta", "Ta", "Ta", "Ta", "Ta", "Ta", "Ta", "C", "C", "C", "C", "C", "C", "C", "C", "C", "C", "C", "C", "Ta", "Ta", "Ta", "Ta", "Ta", "Ta", "Ta", "Ta", "Ta", "Ta", "Ta", "Ta", "C", "C", "C", "C", "C", "C", "C", "C", "C", "C", "C", "C", "Ta", "Ta", "Ta", "Ta", "Ta", "Ta", "Ta", "Ta", "Ta", "Ta", "Ta", "Ta", "C", "C", "C", "C", "C", "C", "C", "C", "C", "C", "C", "C", "Ta", "Ta", "Ta", "Ta", "Ta", "Ta", "Ta", "Ta", "Ta", "Ta", "Ta", "Ta", "C", "C", "C", "C", "C", "C", "C", "C", "C", "C", "C", "C"], "cartesian_positions_angstrom": [[-13.164, 4.292, -18.573], [-13.179, 1.328, -18.567], [-10.372, 2.824, -18.52], [-2.102, 4.28, -18.555], [-7.637, 4.291, -18.514], [-7.623, 1.331, -18.506], [-10.367, 5.775, -18.515], [-2.092, 1.316, -18.553], [-15.936, 5.743, -18.544], [-4.88, 5.758, -18.548], [-15.966, 2.798, -18.537], [-4.858, 2.803, -18.562], [-12.189, 2.811, -17.29], [-12.206, 5.76, -17.248], [-9.441, 1.355, -17.196], [-14.977, 1.319, -17.244], [-6.668, 2.799, -17.223], [-3.914, 1.33, -17.254], [-14.974, 4.29, -17.226], [-9.44, 4.306, -17.192], [-1.14, 2.782, -17.235], [-6.69, 5.762, -17.189], [-3.93, 4.287, -17.252], [-1.121, 5.737, -17.234], [-13.982, 2.808, -16.104], [-2.922, 2.83, -16.076], [-5.666, 1.319, -16.002], [-8.499, 5.764, -15.965], [-8.471, 2.832, -15.988], [-11.298, 4.287, -16.032], [-0.136, 1.286, -16.01], [-11.306, 1.346, -15.969], [-2.971, 5.745, -16.011], [-0.185, 4.27, -15.991], [-14.037, 5.763, -15.95], [-5.69, 4.283, -16.025], [-4.856, 5.696, -13.986], [-2.118, 4.269, -13.952], [-12.233, 5.648, -13.946], [-12.47, 2.982, -13.908], [-15.807, 5.5, -13.899], [-8.513, 4.54, -13.564], [-2.038, 1.513, -13.747], [-15.474, 2.541, -13.66], [-9.7, 1.991, -13.588], [-6.325, 2.796, -13.589], [-12.467, 0.227, -11.493], [-4.333, 5.933, -11.491], [-8.278, 5.69, -11.348], [-16.519, 5.879, -11.404], [-14.613, 1.512, -11.363], [-6.361, 1.397, -11.355], [-10.256, 1.234, -11.206], [-2.106, 1.085, -11.254], [-12.469, 4.638, -9.444], [-4.236, 4.516, -9.427], [-16.619, 4.519, -9.348], [-8.269, 4.52, -9.219], [-2.114, 2.984, -9.43], [-10.385, 3.034, -9.325], [-14.511, 3.018, -9.259], [-6.266, 2.887, -9.24], [-4.142, 5.864, -7.307], [-12.461, 5.903, -7.288], [-0.028, 5.917, -7.286], [-8.333, 5.939, -7.228], [-2.099, 1.377, -7.315], [-10.414, 1.377, -7.273], [-14.544, 1.336, -7.262], [-6.217, 1.293, -7.206], [-12.467, 4.554, -5.194], [-8.311, 4.554, -5.194], [-4.156, 4.554, -5.194], [0.0, 4.554, -5.194], [-14.545, 2.951, -5.194], [-10.389, 2.951, -5.194], [-6.233, 2.951, -5.194], [-2.078, 2.951, -5.194], [-12.467, 0.0, -3.117], [-14.545, 1.348, -3.117], [-8.311, 0.0, -3.117], [-10.389, 1.348, -3.117], [-4.156, 0.0, -3.117], [-6.233, 1.348, -3.117], [0.0, 0.0, -3.117], [-2.078, 1.348, -3.117], [-12.467, 4.554, -1.039], [-8.311, 4.554, -1.039], [-4.156, 4.554, -1.039], [0.0, 4.554, -1.039], [-14.545, 2.951, -1.039], [-10.389, 2.951, -1.039], [-6.233, 2.951, -1.039], [-2.078, 2.951, -1.039], [-12.467, 0.0, 1.039], [-14.545, 1.348, 1.039], [-8.311, 0.0, 1.039], [-10.389, 1.348, 1.039], [-4.156, 0.0, 1.039], [-6.233, 1.348, 1.039], [0.0, 0.0, 1.039], [-2.078, 1.348, 1.039], [-12.467, 4.554, 3.117], [-8.311, 4.554, 3.117], [-4.156, 4.554, 3.117], [0.0, 4.554, 3.117], [-14.545, 2.951, 3.117], [-10.389, 2.951, 3.117], [-6.233, 2.951, 3.117], [-2.078, 2.951, 3.117], [-12.467, 0.0, 5.194], [-14.545, 1.348, 5.194], [-8.311, 0.0, 5.194], [-10.389, 1.348, 5.194], [-4.156, 0.0, 5.194], [-6.233, 1.348, 5.194], [0.0, 0.0, 5.194], [-2.078, 1.348, 5.194], [-12.446, 4.514, 7.256], [-4.137, 4.532, 7.238], [-0.014, 4.547, 7.257], [-8.313, 4.562, 7.278], [-14.558, 2.955, 7.268], [-6.235, 2.963, 7.283], [-2.066, 2.935, 7.279], [-10.36, 2.912, 7.309], [-12.482, 5.888, 9.302], [-4.095, 5.926, 9.262], [-0.079, 5.859, 9.343], [-14.592, 1.233, 9.268], [-8.239, 5.888, 9.374], [-6.172, 1.324, 9.341], [-10.376, 1.284, 9.405], [-2.071, 1.399, 9.4], [-14.6, 2.88, 11.231], [-8.183, 4.359, 11.287], [-12.608, 4.549, 11.321], [-10.438, 3.045, 11.336], [-4.137, 4.691, 11.356], [-16.672, 4.451, 11.377], [-6.05, 2.809, 11.498], [-2.168, 2.866, 11.643], [-16.366, 5.096, 13.707], [-8.086, 4.9, 13.647], [-13.307, 4.843, 13.709], [-4.395, 5.618, 13.65], [-7.418, 1.355, 13.8], [-14.16, 2.378, 13.838], [-1.672, 1.268, 13.86], [-4.671, 2.713, 13.93], [-10.627, 5.751, 13.875], [-10.451, 2.607, 13.947], [-3.735, 1.187, 15.88], [-14.906, 4.144, 15.886], [-9.366, 1.17, 15.879], [-12.194, 2.671, 15.879], [-6.556, 2.66, 15.89], [-14.884, 1.157, 15.938], [-6.567, 5.652, 15.892], [-9.411, 4.143, 15.922], [-1.042, 2.674, 15.957], [-3.815, 4.136, 15.945], [-1.039, 5.602, 15.975], [-12.144, 5.604, 16.019], [-5.617, 1.208, 17.113], [-8.417, 2.666, 17.102], [-0.086, 1.195, 17.144], [-8.383, 5.611, 17.121], [-2.822, 2.662, 17.151], [-5.6, 4.16, 17.119], [-11.18, 1.216, 17.139], [-13.999, 2.649, 17.169], [-2.846, 5.611, 17.168], [-11.195, 4.134, 17.161], [-0.078, 4.151, 17.181], [-13.972, 5.596, 17.194], [-7.413, 4.143, 18.43], [-4.673, 5.631, 18.433], [-15.776, 2.663, 18.47], [-7.436, 1.195, 18.443], [-10.23, 2.663, 18.451], [-4.659, 2.668, 18.429], [-10.203, 5.616, 18.453], [-15.771, 5.625, 18.47], [-12.998, 4.124, 18.462], [-13.0, 1.184, 18.474], [-1.918, 4.144, 18.496], [-1.896, 1.194, 18.483], [-6.503, 5.616, 19.756], [-6.497, 2.669, 19.752], [-9.262, 1.19, 19.755], [-12.05, 5.609, 19.778], [-9.269, 4.142, 19.76], [-12.042, 2.659, 19.781], [-14.819, 1.188, 19.796], [-0.964, 5.617, 19.796], [-14.818, 4.139, 19.79], [-0.964, 2.666, 19.796], [-3.732, 1.199, 19.776], [-3.744, 4.146, 19.776], [-8.322, 2.664, 21.113], [-8.326, 5.614, 21.121], [-11.091, 4.144, 21.135], [-13.839, 2.661, 21.132], [-11.077, 1.191, 21.132], [-13.865, 5.611, 21.156], [0.004, 4.14, 21.152], [-2.766, 2.676, 21.143], [0.003, 1.192, 21.146], [-2.786, 5.625, 21.149], [-5.552, 4.147, 21.113], [-5.55, 1.191, 21.108], [-7.368, 1.194, 22.398], [-7.373, 4.138, 22.398], [-10.144, 2.665, 22.413], [-12.903, 1.191, 22.42], [-10.14, 5.615, 22.409], [-12.908, 4.138, 22.423], [-15.67, 2.67, 22.426], [-1.825, 1.194, 22.418], [-15.671, 5.621, 22.424], [-1.826, 4.146, 22.421], [-4.6, 2.666, 22.406], [-4.603, 5.617, 22.411], [-9.184, 4.137, 23.674], [-9.19, 1.183, 23.678], [-11.956, 5.618, 23.698], [-14.731, 4.149, 23.702], [-11.966, 2.67, 23.704], [-14.739, 1.2, 23.705], [-0.86, 5.616, 23.677], [-3.653, 4.139, 23.7], [-0.888, 2.666, 23.705], [-3.651, 1.188, 23.695], [-6.415, 5.617, 23.673], [-6.417, 2.669, 23.686], [-8.241, 2.659, 25.046], [-8.229, 5.611, 25.046], [-11.007, 4.141, 25.048], [-13.766, 2.672, 25.06], [-11.004, 1.19, 25.043], [-13.759, 5.62, 25.061], [0.09, 4.153, 25.058], [-2.705, 2.666, 25.044], [0.092, 1.196, 25.064], [-2.692, 5.618, 25.043], [-5.464, 4.14, 25.05], [-5.467, 1.185, 25.044]]}}, {"contact_face": "(311)", "contact_strains_percent": [3.9, -4.6], "area_angstrom2": 98.1, "formula": "C54Al21As47In21Ta60", "electron_barrier_eV": 0.51, "hole_barrier_eV": 0.85, "interface_energy_J_per_m2": 1.54, "rough_electron_barriers_at_the_semiconductors_upper_and_lower_faces_from_the_field_in_its_middle_eV": [0.62, 0.41], "depth_of_the_deepest_atom_whose_bonding_differs_from_the_bulks_angstrom": 4.1, "k_mesh": [4, 2, 1], "largest_force_eV_per_angstrom": 0.111, "relaxation_settled": true, "thickest_mixed_layer_angstrom": 0.0, "contact_atoms": 114, "contact_atoms_over_3.6_angstrom_from_the_semiconductors": 74, "structure_from_the_learned_potential": {"lattice_angstrom": [[4.156, 5.901, 0.0], [-12.467, 5.901, 0.0], [5.047, -3.098, 36.603]], "species": ["Ta", "Ta", "Ta", "Ta", "Ta", "Ta", "C", "C", "C", "C", "C", "C", "Ta", "Ta", "Ta", "Ta", "Ta", "Ta", "C", "C", "C", "C", "C", "C", "Ta", "Ta", "Ta", "Ta", "Ta", "Ta", "As", "As", "As", "Al", "As", "As", "In", "As", "As", "In", "As", "In", "In", "In", "Al", "Al", "Al", "Al", "As", "As", "As", "As", "As", "As", "As", "As", "In", "In", "In", "In", "Al", "As", "Al", "As", "Al", "As", "Al", "As", "As", "As", "As", "As", "In", "In", "In", "In", "Al", "As", "Al", "As", "Al", "As", "Al", "As", "As", "As", "As", "As", "In", "In", "In", "In", "Al", "As", "Al", "As", "Al", "As", "Al", "As", "As", "As", "As", "As", "In", "In", "In", "In", "Al", "Al", "Al", "Al", "As", "As", "As", "As", "As", "As", "As", "Ta", "Ta", "Ta", "Ta", "Ta", "Ta", "C", "C", "C", "C", "C", "C", "Ta", "Ta", "Ta", "Ta", "Ta", "Ta", "C", "C", "C", "C", "C", "C", "Ta", "Ta", "Ta", "Ta", "Ta", "Ta", "C", "C", "C", "C", "C", "C", "Ta", "Ta", "Ta", "Ta", "Ta", "Ta", "C", "C", "C", "C", "C", "C", "Ta", "Ta", "Ta", "Ta", "Ta", "Ta", "C", "C", "C", "C", "C", "C", "Ta", "Ta", "Ta", "Ta", "Ta", "Ta", "C", "C", "C", "C", "C", "C", "Ta", "Ta", "Ta", "Ta", "Ta", "Ta", "C", "C", "C", "C", "C", "C"], "cartesian_positions_angstrom": [[-5.704, 8.928, -15.393], [0.531, 5.976, -15.381], [-5.041, 5.954, -15.383], [-4.328, 3.034, -15.38], [1.209, 3.021, -15.338], [-10.574, 5.977, -15.342], [-6.79, 7.059, -14.604], [-1.24, 7.055, -14.611], [-6.094, 4.095, -14.586], [0.14, 1.152, -14.554], [-7.472, 9.995, -14.557], [-0.54, 4.12, -14.559], [-7.951, 5.126, -14.003], [-2.434, 5.12, -14.007], [-3.094, 8.084, -13.968], [3.133, 5.143, -13.937], [-1.704, 2.205, -13.938], [-8.662, 8.069, -13.903], [-4.784, 9.2, -13.28], [1.45, 6.284, -13.258], [-4.084, 6.25, -13.261], [-3.41, 3.337, -13.253], [-10.337, 9.23, -13.206], [-9.615, 6.244, -13.179], [-5.766, 7.384, -12.833], [-0.239, 7.416, -12.834], [-6.48, 10.321, -12.77], [0.439, 4.479, -12.748], [-11.336, 7.398, -12.711], [-5.116, 4.446, -12.744], [-2.29, 8.41, -11.481], [-8.406, 11.392, -11.44], [-0.848, 2.679, -11.391], [-7.228, 5.602, -11.292], [-1.622, 5.73, -11.268], [-7.548, 8.26, -11.179], [-10.261, 7.659, -10.007], [0.391, 5.803, -9.864], [-4.318, 4.618, -9.553], [-2.785, 2.454, -9.562], [-8.502, 4.853, -9.349], [2.784, 4.54, -9.314], [-2.288, 9.094, -8.945], [-6.711, 9.493, -8.882], [-4.179, 5.834, -7.358], [-8.122, 11.69, -7.246], [0.061, 5.974, -7.273], [-8.256, 6.014, -7.185], [-10.351, 7.281, -7.316], [-6.184, 7.328, -7.344], [-1.923, 1.327, -7.305], [-2.114, 7.178, -7.223], [-8.311, 4.554, -5.194], [-4.156, 4.554, -5.194], [-8.311, 10.455, -5.194], [0.0, 4.554, -5.194], [-6.233, 8.852, -5.194], [-6.233, 2.951, -5.194], [2.078, 2.951, -5.194], [-2.078, 2.951, -5.194], [-8.311, 5.901, -3.117], [-6.233, 7.249, -3.117], [-4.156, 5.901, -3.117], [-2.078, 7.249, -3.117], [4.156, 5.901, -3.117], [-10.389, 7.249, -3.117], [0.0, 5.901, -3.117], [-2.078, 1.348, -3.117], [-8.311, 4.554, -1.039], [-4.156, 4.554, -1.039], [-8.311, 10.455, -1.039], [0.0, 4.554, -1.039], [-6.233, 8.852, -1.039], [-6.233, 2.951, -1.039], [2.078, 2.951, -1.039], [-2.078, 2.951, -1.039], [-8.311, 5.901, 1.039], [-6.233, 7.249, 1.039], [-4.156, 5.901, 1.039], [-2.078, 7.249, 1.039], [4.156, 5.901, 1.039], [-10.389, 7.249, 1.039], [0.0, 5.901, 1.039], [-2.078, 1.348, 1.039], [-8.311, 4.554, 3.117], [-4.156, 4.554, 3.117], [-8.311, 10.455, 3.117], [0.0, 4.554, 3.117], [-6.233, 8.852, 3.117], [-6.233, 2.951, 3.117], [2.078, 2.951, 3.117], [-2.078, 2.951, 3.117], [-8.311, 5.901, 5.194], [-6.233, 7.249, 5.194], [-4.156, 5.901, 5.194], [-2.078, 7.249, 5.194], [4.156, 5.901, 5.194], [-10.389, 7.249, 5.194], [0.0, 5.901, 5.194], [-2.078, 1.348, 5.194], [-4.188, 4.493, 7.178], [0.026, 4.588, 7.199], [-8.354, 4.386, 7.244], [-8.26, 10.548, 7.291], [-10.326, 8.92, 7.265], [-2.024, 2.948, 7.327], [-2.076, 8.738, 7.376], [-6.356, 8.759, 7.374], [0.163, 5.98, 9.217], [-4.289, 5.799, 9.224], [-8.695, 5.741, 9.24], [-12.189, 6.159, 9.268], [-1.924, 1.48, 9.523], [-10.222, 7.609, 9.495], [-2.146, 7.042, 9.601], [-6.491, 7.012, 9.78], [-6.549, 10.264, 10.599], [0.43, 4.143, 10.735], [-5.0, 4.068, 10.751], [-7.733, 8.251, 11.972], [-0.92, 2.341, 11.975], [-7.047, 5.313, 11.999], [-2.22, 8.261, 12.025], [-1.546, 5.327, 12.029], [-8.49, 11.175, 12.09], [-3.884, 9.39, 12.506], [-8.756, 6.448, 12.5], [-2.506, 3.492, 12.541], [-9.427, 9.376, 12.535], [2.287, 6.415, 12.556], [-3.25, 6.449, 12.571], [-5.595, 10.537, 13.196], [1.294, 4.585, 13.236], [-4.218, 4.615, 13.264], [-10.39, 7.581, 13.296], [-4.86, 7.598, 13.324], [0.661, 7.568, 13.34], [-6.755, 8.606, 13.809], [-6.052, 5.666, 13.819], [-0.527, 5.652, 13.834], [0.174, 2.681, 13.83], [-7.442, 11.557, 13.846], [-1.213, 8.6, 13.867], [-7.789, 6.735, 14.611], [-1.567, 3.785, 14.625], [-0.872, 0.846, 14.632], [-2.261, 6.737, 14.642], [-7.115, 3.803, 14.638], [-8.511, 9.683, 14.639], [-2.69, 1.919, 15.247], [-3.359, 4.876, 15.264], [-4.069, 7.829, 15.251], [-8.912, 4.88, 15.228], [-9.608, 7.814, 15.232], [2.172, 4.871, 15.252], [1.061, 3.011, 15.86], [0.367, 5.926, 15.875], [-4.483, 3.022, 15.882], [-5.176, 5.937, 15.872], [-5.876, 8.922, 15.848], [-10.711, 5.937, 15.859], [-0.678, 4.098, 16.614], [-1.364, 7.056, 16.617], [-6.215, 4.107, 16.633], [-6.904, 7.059, 16.606], [-7.603, 10.007, 16.617], [0.022, 1.154, 16.612], [3.064, 5.18, 17.258], [-1.785, 2.232, 17.256], [-2.477, 5.181, 17.27], [-3.166, 8.135, 17.269], [-8.016, 5.186, 17.257], [-8.708, 8.132, 17.25], [1.294, 6.277, 17.936], [-3.553, 3.327, 17.944], [-4.242, 6.276, 17.949], [-4.936, 9.228, 17.937], [-9.78, 6.279, 17.941], [1.986, 3.325, 17.928], [-11.548, 7.372, 18.613], [0.222, 4.424, 18.61], [-0.477, 7.375, 18.611], [-5.311, 4.424, 18.649], [-6.012, 7.37, 18.615], [-6.697, 10.326, 18.613], [-0.895, 2.546, 19.256], [-1.584, 5.5, 19.263], [-2.274, 8.448, 19.282], [-7.117, 5.493, 19.276], [-7.814, 8.445, 19.257], [-8.505, 11.403, 19.256], [-9.549, 9.557, 19.997], [2.219, 6.591, 20.012], [-2.632, 3.652, 20.02], [-3.318, 6.602, 20.051], [-4.014, 9.547, 20.04], [-8.848, 6.586, 20.032], [1.113, 4.719, 20.618], [0.424, 7.686, 20.633], [-4.412, 4.733, 20.684], [-5.116, 7.674, 20.64], [-5.807, 10.636, 20.636], [-10.649, 7.688, 20.63]]}, "structure_relaxed_in_r2scan": {"lattice_angstrom": [[4.156, 5.901, 0.0], [-12.467, 5.901, 0.0], [5.131, -3.211, 36.716]], "species": ["Ta", "Ta", "Ta", "Ta", "Ta", "Ta", "C", "C", "C", "C", "C", "C", "Ta", "Ta", "Ta", "Ta", "Ta", "Ta", "C", "C", "C", "C", "C", "C", "Ta", "Ta", "Ta", "Ta", "Ta", "Ta", "As", "As", "As", "Al", "As", "As", "In", "As", "As", "In", "As", "In", "In", "In", "Al", "Al", "Al", "Al", "As", "As", "As", "As", "As", "As", "As", "As", "In", "In", "In", "In", "Al", "As", "Al", "As", "Al", "As", "Al", "As", "As", "As", "As", "As", "In", "In", "In", "In", "Al", "As", "Al", "As", "Al", "As", "Al", "As", "As", "As", "As", "As", "In", "In", "In", "In", "Al", "As", "Al", "As", "Al", "As", "Al", "As", "As", "As", "As", "As", "In", "In", "In", "In", "Al", "Al", "Al", "Al", "As", "As", "As", "As", "As", "As", "As", "Ta", "Ta", "Ta", "Ta", "Ta", "Ta", "C", "C", "C", "C", "C", "C", "Ta", "Ta", "Ta", "Ta", "Ta", "Ta", "C", "C", "C", "C", "C", "C", "Ta", "Ta", "Ta", "Ta", "Ta", "Ta", "C", "C", "C", "C", "C", "C", "Ta", "Ta", "Ta", "Ta", "Ta", "Ta", "C", "C", "C", "C", "C", "C", "Ta", "Ta", "Ta", "Ta", "Ta", "Ta", "C", "C", "C", "C", "C", "C", "Ta", "Ta", "Ta", "Ta", "Ta", "Ta", "C", "C", "C", "C", "C", "C", "Ta", "Ta", "Ta", "Ta", "Ta", "Ta", "C", "C", "C", "C", "C", "C"], "cartesian_positions_angstrom": [[-5.734, 8.917, -15.496], [0.513, 5.991, -15.511], [-5.062, 5.976, -15.497], [-4.37, 3.023, -15.491], [1.175, 3.044, -15.485], [-10.6, 5.982, -15.481], [-6.837, 7.056, -14.706], [-1.292, 7.045, -14.714], [-6.144, 4.102, -14.698], [0.093, 1.151, -14.688], [-7.516, 10.0, -14.674], [-0.598, 4.11, -14.695], [-8.018, 5.117, -14.124], [-2.5, 5.108, -14.119], [-3.164, 8.079, -14.095], [3.082, 5.136, -14.076], [-1.769, 2.173, -14.077], [-8.716, 8.053, -14.084], [-4.832, 9.201, -13.385], [1.404, 6.258, -13.369], [-4.137, 6.242, -13.377], [-3.457, 3.313, -13.396], [-10.371, 9.206, -13.365], [-9.668, 6.244, -13.348], [-5.812, 7.382, -12.919], [-0.297, 7.38, -12.936], [-6.525, 10.324, -12.889], [0.4, 4.45, -12.909], [-11.357, 7.391, -12.84], [-5.152, 4.42, -12.88], [-2.274, 8.435, -11.553], [-8.423, 11.383, -11.498], [-0.876, 2.638, -11.491], [-7.046, 5.558, -11.201], [-1.539, 5.579, -11.336], [-7.533, 8.294, -11.226], [-10.269, 7.683, -10.072], [0.341, 5.974, -9.778], [-4.334, 4.669, -9.497], [-2.73, 2.567, -9.517], [-8.431, 4.795, -9.337], [2.62, 4.527, -9.423], [-2.248, 9.027, -8.964], [-6.717, 9.541, -8.911], [-4.226, 5.853, -7.319], [-8.096, 11.621, -7.307], [0.044, 6.029, -7.245], [-8.277, 6.017, -7.205], [-10.372, 7.282, -7.347], [-6.217, 7.36, -7.352], [-1.891, 1.319, -7.308], [-2.143, 7.176, -7.182], [-8.311, 4.554, -5.194], [-4.156, 4.554, -5.194], [-8.311, 10.455, -5.194], [0.0, 4.554, -5.194], [-6.233, 8.852, -5.194], [-6.233, 2.951, -5.194], [2.078, 2.951, -5.194], [-2.078, 2.951, -5.194], [-8.311, 5.901, -3.117], [-6.233, 7.249, -3.117], [-4.156, 5.901, -3.117], [-2.078, 7.249, -3.117], [4.156, 5.901, -3.117], [-10.389, 7.249, -3.117], [0.0, 5.901, -3.117], [-2.078, 1.348, -3.117], [-8.311, 4.554, -1.039], [-4.156, 4.554, -1.039], [-8.311, 10.455, -1.039], [0.0, 4.554, -1.039], [-6.233, 8.852, -1.039], [-6.233, 2.951, -1.039], [2.078, 2.951, -1.039], [-2.078, 2.951, -1.039], [-8.311, 5.901, 1.039], [-6.233, 7.249, 1.039], [-4.156, 5.901, 1.039], [-2.078, 7.249, 1.039], [4.156, 5.901, 1.039], [-10.389, 7.249, 1.039], [0.0, 5.901, 1.039], [-2.078, 1.348, 1.039], [-8.311, 4.554, 3.117], [-4.156, 4.554, 3.117], [-8.311, 10.455, 3.117], [0.0, 4.554, 3.117], [-6.233, 8.852, 3.117], [-6.233, 2.951, 3.117], [2.078, 2.951, 3.117], [-2.078, 2.951, 3.117], [-8.311, 5.901, 5.194], [-6.233, 7.249, 5.194], [-4.156, 5.901, 5.194], [-2.078, 7.249, 5.194], [4.156, 5.901, 5.194], [-10.389, 7.249, 5.194], [0.0, 5.901, 5.194], [-2.078, 1.348, 5.194], [-4.204, 4.49, 7.183], [0.041, 4.594, 7.202], [-8.351, 4.404, 7.247], [-8.266, 10.578, 7.302], [-10.312, 8.928, 7.26], [-2.02, 2.972, 7.317], [-2.092, 8.729, 7.385], [-6.361, 8.786, 7.353], [0.16, 5.996, 9.228], [-4.296, 5.803, 9.245], [-8.675, 5.759, 9.261], [-12.18, 6.23, 9.285], [-1.936, 1.503, 9.486], [-10.181, 7.633, 9.491], [-2.149, 7.032, 9.563], [-6.485, 7.046, 9.778], [-6.626, 10.274, 10.556], [0.439, 4.143, 10.717], [-5.001, 4.048, 10.738], [-7.765, 8.252, 11.964], [-0.924, 2.337, 11.971], [-7.063, 5.332, 11.969], [-2.227, 8.245, 11.991], [-1.533, 5.348, 12.04], [-8.488, 11.196, 12.088], [-3.89, 9.401, 12.486], [-8.782, 6.448, 12.45], [-2.509, 3.503, 12.533], [-9.438, 9.382, 12.551], [2.28, 6.43, 12.535], [-3.256, 6.454, 12.52], [-5.591, 10.541, 13.177], [1.297, 4.605, 13.2], [-4.21, 4.636, 13.229], [-10.417, 7.581, 13.228], [-4.877, 7.595, 13.255], [0.632, 7.575, 13.264], [-6.766, 8.602, 13.79], [-6.075, 5.659, 13.796], [-0.545, 5.645, 13.841], [0.16, 2.682, 13.824], [-7.461, 11.543, 13.842], [-1.233, 8.6, 13.849], [-7.832, 6.718, 14.596], [-1.601, 3.765, 14.618], [-0.919, 0.828, 14.631], [-2.292, 6.722, 14.63], [-7.136, 3.805, 14.598], [-8.541, 9.668, 14.62], [-2.714, 1.901, 15.217], [-3.366, 4.867, 15.247], [-4.084, 7.814, 15.208], [-8.926, 4.864, 15.214], [-9.627, 7.8, 15.204], [2.17, 4.86, 15.25], [1.066, 2.995, 15.824], [0.367, 5.935, 15.829], [-4.469, 3.008, 15.844], [-5.183, 5.939, 15.826], [-5.877, 8.905, 15.812], [-10.72, 5.941, 15.815], [-0.677, 4.075, 16.599], [-1.371, 7.027, 16.606], [-6.222, 4.074, 16.595], [-6.916, 7.026, 16.585], [-7.608, 9.974, 16.594], [0.019, 1.119, 16.605], [3.056, 5.132, 17.259], [-1.782, 2.184, 17.245], [-2.488, 5.138, 17.25], [-3.179, 8.089, 17.256], [-8.028, 5.141, 17.248], [-8.714, 8.083, 17.242], [1.31, 6.225, 17.921], [-3.543, 3.272, 17.934], [-4.232, 6.225, 17.924], [-4.928, 9.176, 17.912], [-9.772, 6.226, 17.92], [1.999, 3.266, 17.922], [-11.528, 7.313, 18.583], [0.253, 4.361, 18.591], [-0.443, 7.31, 18.579], [-5.289, 4.368, 18.608], [-5.984, 7.314, 18.582], [-6.672, 10.263, 18.578], [-0.863, 2.471, 19.243], [-1.556, 5.429, 19.254], [-2.251, 8.374, 19.248], [-7.094, 5.42, 19.244], [-7.797, 8.368, 19.24], [-8.479, 11.323, 19.245], [-9.54, 9.454, 20.022], [2.232, 6.487, 20.018], [-2.6, 3.545, 20.009], [-3.309, 6.497, 20.035], [-4.005, 9.435, 20.034], [-8.843, 6.476, 20.026], [1.141, 4.619, 20.596], [0.458, 7.589, 20.614], [-4.387, 4.631, 20.634], [-5.086, 7.574, 20.603], [-5.787, 10.534, 20.594], [-10.621, 7.58, 20.612]]}}], "notes_on_the_results": {"notes": ["in cells 1, 2 and 3 the two interfaces together are rich in the semiconductor's anions, as the search could choose among a face's endings and add atoms; a real contact with fewer to draw on could have another barrier", "at electron barriers under 0.08 eV the Fermi level is inside r²SCAN's own conduction band, whose electrons may hold the barrier up", "the search could add or remove atoms at the chemical potentials given, as if from a reservoir, and the interface energy includes what that gained; had the two crystals been their only source, with pure elements left over or the alloy's proportions shifted, the same cells would give 2.14 J/m², or less if those elements reacted in turn"]}, "run_times": ["structure search with the learned potential PET-MAD, 7 runs (110 to 248 atoms): 419 to 1,215 s each on 16 vCPUs (AMD EPYC, Intel Xeon).", "r²SCAN relaxation in our DFT code, 2 runs (232 to 248 atoms): 1,049 to 2,142 s each on 60 vCPUs (Intel Xeon).", "r²SCAN single point in our DFT code (232 atoms): 1,057 s on 60 vCPUs (Intel Xeon).", "r²SCAN single point in our DFT code, 2 runs (203 to 248 atoms): 196 to 203 s each on 60 vCPUs (AMD EPYC).", "r²SCAN relaxation in our DFT code (203 atoms): 1,954 s on 16 vCPUs (Intel Xeon)."]}